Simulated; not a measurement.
{"formula": "SrCaCrF7", "space_group": "Pnma", "property": "lattice thermal conductivity", "of": {"temperature_K": 600}, "method": {"name": "the phonons' Boltzmann equation with three-phonon, four-phonon and isotope scattering but none by spins, and wave-like tunnelling between branches, on forces from r²SCAN+U", "program": "The DFT code, phono3py 4.13 and FourPhonon 1.3, with our own scripts for the force constants", "known_error": "In our tests near 300 K, some in PBEsol, crystals that were too anharmonic for this method or had imaginary modes came out at 0.3 to 4 times the measured value."}, "notes": ["The crystal is taken as perfectly ordered, and any mixing of its elements on one kind of site, as in a solid solution, would usually lower the conductivity, and greatly if their masses differ widely.", "The forces are those of the ferromagnetic state that was calculated, at 0 K. Heat that the spins carry is left out, and so is their scattering of phonons. That scattering would lower the lattice's part, above all where the spins are disordered. In our test at 300 K, MnF₂, MnO and MnTe, and NiO and Fe₂O₃ with a U, came out at 0.7 to 1.4 times their measured conductivities, but Cr₂O₃ at 3.4 times.", "An element's sites are numbered in the order in which the structure lists them.", "Wavevectors q are in the reciprocal axes of the conventional cell.", "The remaining notes are on the crystal's structure and ground state.", "In our tests on five chlorides and bromides, the gap in r²SCAN with a U was up to 1.5 eV too narrow. We have tested no fluoride, whose gap may be several eV too narrow.", "r²SCAN+U can choose the wrong magnetic order, or give one to a crystal that really has none."], "caution": "Some of these results are doubtful; see the notes after them.", "values": {"conductivity_W_per_m_K": null}, "structure": {"cell": {"a": 7.936, "b": 7.298, "c": 9.847}, "sites": [["Sr", "4c", 0.1967, 0.25, 0.1087], ["Ca", "4c", 0.3791, 0.25, 0.7562], ["Cr", "4c", 0.1833, 0.25, 0.4445], ["F", "4c", 0.1237, 0.25, 0.8606], ["F", "4c", 0.3927, 0.25, 0.3554], ["F", "4c", 0.4625, 0.25, 0.9769], ["F", "8d", 0.1152, 0.065, 0.3172], ["F", "8d", 0.2396, 0.5769, 0.0775]], "relaxed_in": "r²SCAN+U (U = 1 eV on Cr)", "starting_structure": "a calculated one from the Materials Project"}, "ground_state": {"method": "r²SCAN+U", "program": "dft", "energy_above_hull_meV_per_atom": 1, "magnetic_order": "ferromagnetic", "kind_of_order_is_decided_in_this_method": false}, "notes_on_the_results": {"notes": ["The conductivity isn't settled, since at 600 K the calculated widths of its phonons are on average 11.2% of their frequencies, and we trust this perturbation theory only up to 8%. Without four-phonon scattering, whose calculated rates are unsure once they are so high, the mean width would be 6.9%. The fitted force constants give no imaginary phonon.", "The solution itself came to 1.03 W/(m K), as a mean over directions. That and the figures below may be far off, and count as no values. In our tests, crystals that were too anharmonic mostly came out at 0.4 to 0.9 times their measured conductivities, but CuI at 4 times. The force constants were fitted to the forces in 36 randomly displaced supercells, with Born charges found by perturbation theory with PBEsol+U, on the crystal as relaxed in that, with a U of 2.8 eV on Cr.", "By direction, the solution came to 0.98 W/(m K) along a, 0.92 along b and 1.20 along c.", "The heat capacity is 2.78 MJ/(m³ K). In displacements as large as classical thermal motion's, the cubic forces are 26% of the harmonic ones. The strongest bonds set that figure, which says little of a loosely held atom. Over all the modes, most of which carry little heat, the phonons' widths are on average 11.2% of their frequencies, and would be 6.9% without four-phonon scattering. Four-phonon collisions make 27% of the scattering of those that carry the heat.", "Half of the heat is carried by phonons below 60 cm⁻¹, and nine tenths below 298, in a spectrum that reaches 627 and whose widest gap runs from 393 to 429. Half is carried by free paths of over 1.6 nm, in modes that hold 1.1% of the heat capacity. Half is carried by phonons that are faster than 1.8 km/s, and half by those that live longer than 0.66 ps. These medians follow whichever modes still carry the heat, so more scattering can raise them.", "By frequency, in steps of 50 cm⁻¹ from zero, the shares of the heat are 44, 18, 12, 8, 4, 4, 2, 1, 1 and 1%, with 5% above 500. By branch, counted from the lowest at each wavevector, the first 6 carry 25, 13, 9, 2, 2 and 1%, and the other 114 together 48%.", "These are the 8 modes with the largest shares of the heat on this mesh of 125 wavevectors, each with its number of equivalent wavevectors, its frequency, speed and lifetime, and their joint share: branch 1 at q = (0, 1/5, 0), ×2, 15 cm⁻¹, 1.7 km/s, 23 ps, 4.4%; branch 1 at q = (1/5, 0, 1/5), ×4, 23 cm⁻¹, 2.3 km/s, 8.3 ps, 4.3%; branch 3 at q = (0, 0, 1/5), ×2, 42 cm⁻¹, 5.9 km/s, 2.6 ps, 3.9%; branch 1 at q = (0, 0, 1/5), ×2, 18 cm⁻¹, 2.6 km/s, 12 ps, 3.5%; branch 2 at q = (1/5, 0, 1/5), ×4, 35 cm⁻¹, 3.1 km/s, 3.3 ps, 3.1%; branch 2 at q = (0, 1/5, 1/5), ×4, 41 cm⁻¹, 3.6 km/s, 2.3 ps, 2.9%; branch 1 at q = (1/5, 0, 0), ×2, 14 cm⁻¹, 1.6 km/s, 16 ps, 2.6%; branch 2 at q = (0, 1/5, 0), ×2, 25 cm⁻¹, 2.6 km/s, 5.9 ps, 2.5%. The modes nearest Γ also stand for the longer waves that the mesh misses, so their shares, and those of the lowest frequencies, depend on the mesh. The four-phonon rates are sampled at random, so the lifetime and share of a mode that is scattered mostly that way can be far off.", "It would be 18% higher without four-phonon scattering, the same with one isotope of each element, and the same by relaxation times. Tunnelling between modes gives 63% of it, or 0.65 W/(m K), which is left out of the shares of the heat above. Our own correction for the longest sound waves, which phono3py's mesh samples poorly, gives 5% of the conductivity. In grains of 100 nm, whose walls scatter every phonon, it is 1.00 W/(m K), or 97% as much. That includes 0.65 W/(m K) of tunnelling, which was calculated again with the walls' scattering added to the modes' widths. Of the heat in those grains, tunnelling aside, half is carried below 72 cm⁻¹ and nine tenths below 317, and the lowest three branches carry 43%. With tunnelling, the conductivity within such a grain is 0.96 W/(m K) along a, 0.89 along b and 1.16 along c. Tunnelling isn't calculated again for the mean values without four-phonon scattering and with one isotope of each element, but is held at 0.65 W/(m K).", "By the fitted force constants, the lowest optical mode at Γ is 51 cm⁻¹, moving the atoms mostly along b, with 54% of its kinetic energy on F (25% on F2 and 16% on F5), 21% on Sr and 15% on Cr; and the lowest mode of the waves that double the cell, at q = (1/2, 0, 0), is 34 cm⁻¹, moving the atoms mostly along b, with 41% of its kinetic energy on F (13% on F5 and 12% on F4), 29% on Sr, 17% on Cr and 13% on Ca. Under 40 cm⁻¹ the fit can be off by tens of cm⁻¹, and can hide a weak instability. A mode can be low because its atoms are heavy, so these shares needn't show which atom is held most loosely.", "At 600 K its phonons are strongly damped. Heat then also shifts their frequencies, which is left out, and can change the value by a third or more.", "A separate calculation of its harmonic spectrum, by frozen waves, found no imaginary mode at its own wavevectors.", "The remaining notes are on the crystal's structure and ground state.", "The magnetic order is undecided, since the lowest states are too close to rank with confidence."]}, "run_times": {"this_property": ["Drawing of randomly displaced supercells: 3 s on 4 vCPUs (AMD EPYC).", "r²SCAN+U single point, 40 runs (spin-polarised): from 23 s (120 atoms, 2 k-points) to 1.9 min (200 atoms, 4 k-points) on 16 vCPUs (AMD EPYC), summing to 35 min.", "PBEsol+U single point (40 atoms, 24 k-points, spin-polarised): 48 s on 4 vCPUs (AMD EPYC).", "PBEsol+U single point (40 atoms, 72 k-points, spin-polarised): 26 s on 16 vCPUs (AMD EPYC).", "PBEsol+U relaxation (40 atoms, 24 k-points, spin-polarised, 5 steps): 21 s on 16 vCPUs (AMD EPYC).", "PBEsol+U single point with band energies, 2 runs (40 atoms, 72 k-points, spin-polarised): 46 s (bands at 32 k-points) and 58 s (bands at 45 k-points) on 16 vCPUs (AMD EPYC).", "PBEsol+U DFPT permittivity and Born charges with their ground state (40 atoms, 24 k-points, further k-points of its own for the field's response, spin-polarised): 84 s on 16 vCPUs (AMD EPYC).", "phono3py and FourPhonon, phonon Boltzmann transport with three-phonon scattering and randomly sampled four-phonon processes, after a fit of force constants to given forces (40 atoms, 125 three-phonon q-points): 7.2 min on 16 vCPUs (AMD EPYC).", "Together these used 12 vCPU-hours."]}}